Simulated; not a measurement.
{"formula": "Rb2Cu2USe4", "space_group": "C2/m", "property": "effective masses", "method": {"name": "r²SCAN+rVV10 without spin–orbit coupling or phonons, as the bare bands' conductivity masses, averaged over each edge's carriers at 300 K", "program": "The DFT code and BoltzTraP2 26.3.1"}, "notes": ["A carrier's mass is the harmonic mean over directions.", "The distance to the next band is the least at one k-point, among the states within 0.1 eV of the edge.", "The moments are held in their order, which a real crystal may have lost at 300 K. Another order, even of nearly the same energy, can halve or double a heavy mass.", "Values are capped at 50 mₑ. A heavier mass is only rough, and the interpolation's noise can make it far too light.", "In reality an actinide's 5f bands are much changed by spin–orbit coupling and by correlation, which are left out, so the figures for any edge that is made of them are only a rough guide.", "The remaining notes are on the crystal's structure and ground state.", "A partly filled 5f shell has several states in r²SCAN, and a calculation can end in one that is up to 0.1 eV per atom above the lowest, with another gap and another ranking of the magnetic orders.", "The ground state's moments on uranium are the spins alone, without the orbital moments that spin–orbit coupling brings. The real moments on uranium, and their order, may be quite different, or they may vanish.", "r²SCAN puts the filled 5f levels of uranium too high and the empty ones too low, so the real gap may be much wider than r²SCAN's.", "r²SCAN+rVV10 can choose the wrong magnetic order, or give one to a crystal that really has none."], "caution": "Some of these results are doubtful; see the notes after them.", "values": {"electron_mass_mₑ": 10, "electron_masses_by_direction_mₑ": {"along b": 3.9, "at 9° from a": 39, "at 9° from the normal to the ab plane": "over 50"}, "electron_density_of_states_mass_mₑ": 6.4, "effective_density_of_conduction_states_at_300_K_per_cm3": 4e+20, "distance_to_the_next_conduction_band_of_its_spin_eV": 0.19, "hole_mass_mₑ": 1.7, "hole_masses_by_direction_mₑ": {"along b": 0.57, "at 3° from c": "over 50", "at 3° from the normal to the bc plane": "over 50"}, "hole_density_of_states_mass_mₑ": 4.8, "effective_density_of_valence_states_at_300_K_per_cm3": 2.7e+20, "distance_to_the_next_valence_band_of_its_spin_eV": 0.28}, "structure": {"cell": {"a": 14.896, "b": 4.118, "c": 8.035, "beta": 109.19}, "sites": [["Rb", "4i", 0.136, 0, 0.5609], ["Cu", "4i", 0.3192, 0, 0.0137], ["U", "2a", 0, 0, 0], ["Se", "4i", 0.1988, 0, 0.1695], ["Se", "4i", 0.4783, 0, 0.2323]], "relaxed_in": "r²SCAN+rVV10", "starting_structure": "a calculated one from the Alexandria database"}, "ground_state": {"method": "r²SCAN+rVV10", "program": "dft", "energy_above_hull_meV_per_atom": 0, "magnetic_order": "antiferromagnetic"}, "notes_on_the_results": {"notes": ["Electrons: 3.92 mₑ along b, 38.6 at 9° from a and 66 at 9° from the normal to the ab plane, with a harmonic mean of 10.1. Their density-of-states mass, with all bands and valleys, is 6.36 mₑ. At the edge's own wavevector, the next band of its spin lies 0.26 eV higher. Among the states within 0.1 eV of the edge, that vertical distance falls to about 0.19 eV.", "Holes: 0.57 mₑ along b, 580 at 3° from c and 3000 at 3° from the normal to the bc plane, with a harmonic mean of 1.70. Their density-of-states mass, with all bands and valleys, is 4.82 mₑ. At the edge's own wavevector, the next band of its spin lies 0.35 eV lower. Among the states within 0.1 eV of the edge, that vertical distance falls to about 0.28 eV.", "HSE06 puts a band edge in another valley, so the masses may differ from these.", "The gap of these bands, 0.52 eV, is well under HSE06's, 1.73, so their edges may be other states than the real ones, or have other shapes.", "The magnetic cell is twice as large as the crystal's primitive cell. That folds the bands, so the next band can be the same one, brought from another wavevector.", "The remaining notes are on the crystal's structure and ground state.", "The ground state's band edges weren't searched for again with spin–orbit coupling, so its gap with that may be too wide."], "on_the_method": {"known_error": "We have no test on magnets or on bands as narrow as its electrons', whose masses depend strongly on the functional, and whose real carriers often hop as small polarons."}}, "run_times": {"this_property": ["r²SCAN+rVV10 single point with band energies, 5 runs (18 atoms, 100 k-points, spin-polarised): from 58 s (bands at 39 k-points) to 2.5 min (bands at 320 k-points) on 16 vCPUs, summing to 9.2 min.", "BoltzTraP2, band interpolation and Boltzmann transport (18 atoms, 16 bands, 421 irreducible k-points): 7 s on 4 vCPUs (AMD EPYC).", "Together these used 2.5 vCPU-hours."]}}